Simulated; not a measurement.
{"formula": "CsMgTiBr6", "space_group": "C2", "property": "refractive index and optical absorption", "method": {"name": "r²SCAN+U+rVV10 by independent particles, moved to HSE06's gap, without excitons, local fields, phonons or spin–orbit coupling", "program": "dft", "known_error": "We have no test on magnets, and in our tests on 54 other crystals with direct gaps over 1.2 eV, it missed the refractive index measured below the gap by 3% on average."}, "notes": ["In a magnet one shift for all transitions is crude, and those within an ion's own shell, which colour many such crystals, are missing.", "The onsets share the error of HSE06's gap. In our tests on 44 magnetic insulators of 3d metals, HSE06 missed the measured gap, mostly an edge of absorption, by 0.7 eV on average, and was usually too wide.", "Coordinates of k are in the reciprocal axes of the conventional cell.", "The remaining notes are on the crystal's structure and ground state.", "The crystal's structure is within 0.1 Å of space group P312.", "In our tests on five chlorides and bromides, the gap in r²SCAN with a U was up to 1.5 eV too narrow.", "r²SCAN+U+rVV10 can choose the wrong magnetic order, or give one to a crystal that really has none.", "A U can give moments to a compound with one d electron that really has none, as it does the metal SrVO₃, and VO₂, whose ions really pair.", "With a U, an order of the d orbitals can distort a crystal far more than it really does."], "caution": "Some of these results are doubtful; see the notes after them.", "values": {"refractive_index_at_long_wavelengths": 1.77, "electronic_permittivity": 3.12, "refractive_index_at_589_nm": 1.82, "refractive_index_at_589_nm_by_polarisation": {"at 37° from c": 1.8, "at 38° from a": 1.82, "along b": 1.83}, "birefringence_at_long_wavelengths": 0.019, "birefringence_at_589_nm": 0.026, "abbe_number": null, "onset_of_direct_absorption_at_1_per_μm_eV": 3.79, "onset_above_band_gap_eV": 1.13, "onset_of_direct_absorption_at_10_per_μm_eV": 4.01, "direct_absorption_at_589_nm_per_μm": 0, "efficiency_of_an_ideal_solar_cell_0.5_μm_thick_by_direct_absorption_percent": 1.9}, "structure": {"cell": {"a": 6.791, "b": 11.723, "c": 8.117, "beta": 90.33}, "sites": [["Cs", "2a", 0, 0, 0], ["Mg", "2b", 0, 0.3304, 0.5], ["Ti", "2b", 0, 0.6669, 0.5], ["Br", "4c", 0.1356, 0.5027, 0.6831], ["Br", "4c", 0.1775, 0.8154, 0.6841], ["Br", "4c", 0.1897, 0.1824, 0.6882]], "relaxed_in": "r²SCAN+U+rVV10 (U = 1.4 eV on Ti)", "starting_structure": "a calculated one from the Alexandria database"}, "ground_state": {"method": "r²SCAN+U+rVV10", "program": "dft", "energy_above_hull_meV_per_atom": 51, "magnetic_order": "ferromagnetic", "kind_of_order_is_decided_in_this_method": false}, "notes_on_the_results": {"notes": ["Every transition is moved up by 0.93 eV, which makes the least direct gap 2.67 eV, as in HSE06. That is also its band gap, to within 0.02 eV.", "The transition across r²SCAN+U+rVV10's least direct gap, at the zone-boundary point k = (0.5, 0.5, −0.5), is forbidden or nearly so: its Kane energy 2|p|²/m is under 0.01 eV. The first transition at that point whose mean Kane energy is 1 eV or more lies 2.85 eV higher.", "Direct absorption that is under 1 per μm, but can still matter in a thick piece, begins at the least direct gap of 2.67 eV.", "Some polarisation reaches 1 per μm at 2.89 eV, but from 2.98 to 3.77 eV none does, and only at 3.87 eV do they all. The first polarisation lies along b and the last nearly perpendicular to the ab plane, 90° apart. In between, the strongest absorption falls back to 0.00 per μm, at 3.21 eV.", "Up to 10 eV, the mean ε₂, smoothed by 0.1 eV, has peaks of 1.4 at 5.0 eV, 2.2 at 6.2 eV and 2.1 at 8.0 eV.", "The mean index rises by 0.0408 from 656 to 486 nm, for an Abbe number of 20.0, which doesn't count, since the crystal absorbs at or near those wavelengths.", "Sunlight (AM1.5G) offers 4.4 mA/cm² above the band gap of 2.66 eV, of which a film 500 nm thick on a mirror, with no reflection at its front, absorbs 0.9. With only the radiative loss of a perfect absorber with that gap, a film's efficiency would be 1.9%.", "A weaker band lies below the main absorption, and the onset at 1 per μm may be either's.", "The remaining notes are on the crystal's structure and ground state.", "The crystal's relaxation began in space group P312 with 9 atoms in the primitive cell, and didn't keep that symmetry.", "The magnetic order is undecided, since the lowest states are too close to rank with confidence.", "The gap depends on the order: in r²SCAN+U+rVV10 and on the same k-points, another state, with opposed spins and no net moment, has a gap that is 0.12 eV wider."]}, "run_times": {"this_property": ["HSE06 single point with band energies (9 atoms, 3×3×3 k-mesh, bands at 6 k-points, spin-polarised): 84 s on 16 vCPUs (Intel Xeon).", "r²SCAN+U+rVV10 single point with independent-particle optics (9 atoms, 144 k-points, 36-point k-mesh for the optics, 98 bands, k·p interpolation between the k-points, spin-polarised): 80 s on 16 vCPUs (Intel Xeon).", "r²SCAN+U+rVV10 single point with independent-particle optics (9 atoms, 144 k-points, 1 k-point for the optics, 24 empty bands, spin-polarised): 79 s on 16 vCPUs (Intel Xeon).", "Together these used 65 vCPU-minutes."]}}